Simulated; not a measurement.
{"formula": "CaRhB4", "space_group": "Cmmm", "property": "electric field gradients and quadrupole couplings", "method": {"name": "r²SCAN", "program": "dft", "known_error": "In our tests on 74 crystals, 83 quadrupole couplings of various elements lay typically 10% from the measured ones, and within 25% four times in five, though small ones can be far off."}, "notes": ["The gradients are for atoms at rest. Vzz is the tensor's principal value of largest size. A coupling is the size of eQVzz/h, for the isotope's tabulated quadrupole moment Q (Stone, IAEA, INDC(NDS)-0833, 2021). A site's number counts its element's sites in the structure's order."], "caution": "Some of these results are doubtful; see the notes after them.", "structure": {"cell": {"a": 7.361, "b": 9.39, "c": 3.515}, "sites": [["Ca", "4i", 0, 0.1996, 0], ["Rh", "4g", 0.3147, 0, 0], ["B", "4h", 0.1259, 0, 0.5], ["B", "4j", 0, 0.4093, 0.5], ["B", "8q", 0.2199, 0.3418, 0.5]], "relaxed_in": "r²SCAN", "starting_structure": "a calculated one from the Alexandria database"}, "values": {"sites": {"Ca": {"Vzz_1e21_V_per_m2": 0.72, "asymmetry": 0.21, "isotope": "43Ca", "quadrupole_coupling_size_MHz": 0.713, "highest_NQR_line_MHz": 0.152}, "Rh": {"Vzz_1e21_V_per_m2": 7.95, "asymmetry": 0.36}, "B1": {"Vzz_1e21_V_per_m2": -0.59, "asymmetry": 0.58, "Vzz_axis": "along a (towards a neighbouring B)", "isotope": "11B", "quadrupole_coupling_size_MHz": 0.578, "highest_NQR_line_MHz": 0.305}, "B2": {"Vzz_1e21_V_per_m2": 1.45, "asymmetry": 0.48, "Vzz_axis": "along c", "isotope": "11B", "quadrupole_coupling_size_MHz": 1.42, "highest_NQR_line_MHz": 0.739}, "B3": {"Vzz_1e21_V_per_m2": -1.08, "asymmetry": 1.0, "isotope": "11B", "quadrupole_coupling_size_MHz": 1.06, "highest_NQR_line_MHz": 0.613}}}, "ground_state": {"method": "r²SCAN", "program": "dft", "energy_above_hull_meV_per_atom": 101, "magnetic_order": "none"}, "notes_on_the_results": {"notes": ["By Löwdin's projections, B1's p orbital along the axis of Vzz holds 0.86 electrons, and the two across it 0.82 each on average; B2's p orbital along the axis of Vzz holds 0.81 electrons, and the two across it 0.89 each on average; B3's p orbital along the axis of Vzz holds 0.91 electrons, and the two across it 0.81 each on average. These counts move charge from anions to cations, so they compare only between sites with like neighbours, and to about 0.03 electron. In our tests an imbalance of under 0.2 electron followed the gradient poorly.", "At Ca and Rh, a coarser mesh of k-points may change the gradient by up to a quarter, or by 0.04 × 10²¹ V/m² where it is small.", "Where the asymmetry is near 1, Vzz's sign and axis say little."]}, "run_times": {"this_property": ["r²SCAN single point with electric field gradients (12 atoms, 1,458 k-points): 8 s on 16 vCPUs (Intel Xeon).", "r²SCAN single point with electric field gradients (12 atoms, 686 k-points): 18 s on 4 vCPUs (Intel Xeon).", "r²SCAN single point (12 atoms, 686 k-points): 48 s on 4 vCPUs (Intel Xeon).", "Together these used 6.5 vCPU-minutes."]}}